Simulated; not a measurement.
{"formula": "CsCeBr4", "space_group": "Cmcm", "property": "relaxed structure and formation energy", "method": {"name": "r²SCAN+U (U = 1 eV on Ce)", "program": "dft", "known_error": "On oxides and halides of Ce and uranium in our tests, it missed measured formation enthalpies by 0.04 eV per atom on average."}, "notes": ["The hull is built from a list of measured and predicted phases of these elements, in the same method. Most of those were relaxed by a learned potential and then loosely by DFT, which in a few left the potential's cell as it was.", "The energies of the metals with a U, and of O₂, F₂ and Cl₂, each have a shift that is fitted to measured formation enthalpies.", "A label such as Br1 counts that element's sites, in the structure's order.", "The formation energy is relative to bcc Cs, Ce's fitted energy and solid Br₂.", "Our list of phases has no other structure of this formula, so none was compared.", "The electrons with a U may settle in several states, and this is the lowest that a search found in this cell. The moment on Ce is the spin alone, without the orbital moment, which opposes the spin and is usually larger.", "Its gap is called direct or indirect in the zone of the magnetic cell, which is twice as large as the crystal's primitive cell and folds its bands.", "In our tests on UO₂, CeO₂ and CeF₃, the gap in r²SCAN+U was about 1 to 3 eV too narrow (against the measured gaps in Chen and Kaltsoyannis, J. Phys. Chem. C 126, 11426, 2022; Lukens et al., Chemical Science, 2023; and Itoh et al., Journal of Luminescence, 2009).", "r²SCAN+U can choose the wrong magnetic order, or give one to a crystal that really has none."], "caution": "Some of these results are doubtful; see the notes after them.", "structure": {"cell": {"a": 5.932, "b": 21.82, "c": 8.284}, "sites": [["Cs", "4c", 0, 0.3324, 0.25], ["Ce", "4c", 0, 0.097, 0.25], ["Br", "4a", 0, 0, 0], ["Br", "4c", 0, 0.5928, 0.25], ["Br", "8f", 0, 0.1869, 0.004]], "relaxed_in": "r²SCAN+U (U = 1 eV on Ce)", "before_relaxation": {"source": "a calculated one from the Alexandria database", "space_group": "Cmcm", "cell": {"a": 5.917, "b": 22.563, "c": 8.431}, "sites": [["Cs", "4c", 0, 0.323, 0.25], ["Ce", "4c", 0, 0.0919, 0.25], ["Br", "4a", 0, 0, 0], ["Br", "4c", 0, 0.5885, 0.25], ["Br", "8f", 0, 0.1812, 0.0108]]}}, "values": {"formation_energy_eV_per_atom": -2.168, "energy_above_hull_meV_per_atom": 55, "band_gap_eV": 2.11, "gap_is_direct": true, "least_direct_gap_eV": 2.11, "density_g_per_cm3": 3.67, "volume_Å3_per_atom": 44.68, "magnetic_order": "antiferromagnetic", "kind_of_order_is_decided_in_this_method": false, "net_moment_μB_per_formula_unit": 0.0, "dimensions_of_bonding": 3, "is_polar": false, "nearest_neighbours_Å": {"Ce–Br": 2.83, "Cs–Br": 3.66}, "neighbours": {"Cs": "8 Br (4 at 3.66, 2 at 3.77 and 2 at 4.45 Å) [4 more Br at 5.14 Å]", "Ce": "6 Br (2 at 2.83, 2 at 2.96 and 2 at 2.97 Å) [CeBr₆ octahedron]", "Br1": "2 Ce at 2.96 Å (180° apart)", "Br2": "2 Ce at 2.97 Å (176° apart) and 2 Cs at 4.45 Å", "Br3": "1 Ce at 2.83 Å and 3 Cs (2 at 3.66 and 1 at 3.77 Å)"}, "lowest_mixture_of_other_formulas": [{"formula": "CsCe2Br7", "space_group": "Pnma", "share_of_atoms": 0.556, "formation_energy_eV_per_atom": -2.243}, {"formula": "Cs2CeBr5", "space_group": "Pnma", "share_of_atoms": 0.444, "formation_energy_eV_per_atom": -2.199, "structure_is_by_analogy": true}], "energy_above_that_mixture_meV_per_atom": 55}, "notes_on_the_results": {"notes": ["DFT reaches this structure both by itself and after a learned potential has taken the relaxation's first steps. No distortion of lower symmetry was looked for, except any that an order of spins or orbitals brings, so the crystal may be unstable against one.", "The lowest orders that were compared lie within 1 meV per magnetic atom of each other, so in this method the crystal would order only below about 10 K, if at all, unless other pairs of spins couple more strongly.", "Through its 6 Br, Ce shares corners with 4 Ce (Ce–Br–Ce 176 to 180°). That count leaves out Cs.", "The magnetic order is undecided, since the states that were compared may fill their orbitals differently.", "Occupations of the f shells' natural orbitals, out of 1 for each spin, with U = 1 eV on Ce: Ce, majority 1.00, 0.04 × 2, 0.03, 0.01 × 3 and minority 0.02 × 3, 0.01 × 3, 0.00."]}, "run_times": {"relaxation_and_ground_state": ["The learned potential PET-MAD, first guess at the structure, which DFT may not use (12 atoms): 15 s on 4 vCPUs (Intel Xeon).", "r²SCAN+U single point, 12 runs: from 53 s (12 atoms, 24 k-points, light settings) to 3.5 min (12 atoms, 48 k-points, spin-polarised, light settings) on 4 vCPUs (Intel Xeon), summing to 28 min.", "r²SCAN+U single point, 7 runs (spin-polarised, light settings): from 48 s (24 atoms, 18 k-points) to 21 min (48 atoms, 12 k-points) on 16 vCPUs, summing to 32 min.", "r²SCAN+U search for the lowest filling of the orbitals, 3 runs (spin-polarised, light settings): from 59 s (24 atoms, 2 k-points) to 2.0 min (12 atoms, 6 k-points) on 4 vCPUs (Intel Xeon), summing to 4.7 min.", "r²SCAN+U relaxation, 4 runs (12 atoms, spin-polarised): from 79 s (20 k-points, 6 steps) to 4.7 min (100 k-points, 7 steps) on 16 vCPUs (Intel Xeon), summing to 13 min.", "r²SCAN+U relaxation (24 atoms, 50 k-points, spin-polarised, 2 steps): 6.8 min on 32 vCPUs (Intel Xeon).", "r²SCAN+U relaxation, with its SCF unconverged (24 atoms, 50 k-points, spin-polarised): 6.7 min on 16 vCPUs (Intel Xeon).", "r²SCAN+U single point with band energies, 2 runs (24 atoms, 50 k-points, spin-polarised): 3.1 min (bands at 37 k-points) and 3.3 min (bands at 27 k-points) on 16 vCPUs (Intel Xeon).", "Together these used 21 vCPU-hours."]}}